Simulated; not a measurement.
{"formula": "Fe5CoIr6", "space_group": "C2/m", "property": "Bader charges", "method": {"name": "r²SCAN, with Bader's analysis of the density", "program": "our DFT code", "known_error": "In our tests on over 100 crystals, our DFT code's and VASP's mean charges of an element differed by 0.01 e in the median, and by about 0.3 e at most, in perchlorates, where our DFT code's match a calculation with all the electrons."}, "notes": ["A Bader charge is not an oxidation state: in a salt it's usually smaller, and in an alloy it also counts how the atoms share the space.", "Our own script averages the atoms' charges, and gives any maximum of the density on a bond between two like atoms of a non-metal or metalloid to those atoms.", "Electrons between the atoms, as in an electride, count as an atom's unless the density has a maximum there.", "The values leave out spin–orbit coupling.", "The remaining notes are on the crystal's structure and ground state.", "r²SCAN puts the magnetic metals Cr, Fe and Co too low in energy beside many of their compounds, so one that has been made can seem unstable, most of all where that element is among its competing phases.", "r²SCAN can give a metal moments that are too large, or that the real one lacks, and can choose the wrong order."], "structure": {"cell": {"a": 13.062, "b": 5.558, "c": 4.413, "beta": 97.33}, "sites": [["Fe", "2a", 0, 0, 0], ["Fe", "4i", 0.1671, 0, 0.6671], ["Fe", "4i", 0.333, 0, 0.3323], ["Co", "2b", 0, 0.5, 0], ["Ir", "4h", 0, 0.2503, 0.5], ["Ir", "8j", 0.1667, 0.2503, 0.1673]], "relaxed_in": "r²SCAN", "starting_structure": "a calculated one from the Alexandria database"}, "values": {"mean_charges_e": {"Fe": 0.77, "Co": 0.55, "Ir": -0.73}, "mean_basin_volumes_Å3": {"Fe": 9.4, "Co": 9.7, "Ir": 17.1}}, "ground_state": {"method": "r²SCAN", "program": "our DFT code", "energy_above_hull_meV_per_atom": 35, "magnetic_order": "ferrimagnetic"}, "run_times": {"this_property": ["Our DFT code, r²SCAN single point with Bader charges (12 atoms, 540 k-points, spin-polarised): 66 s on 16 vCPUs (AMD EPYC)."]}}